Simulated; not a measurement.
{"formula": "AgCSO3F3", "space_group": "R-3", "property": "phonon spectrum", "method": {"name": "harmonic phonons by finite displacements in r²SCAN+rVV10", "program": "The DFT code for the forces and phonopy 4.13 for the interpolation, with our own scripts for the force constants and sums", "known_error": "In our tests of r²SCAN on insulators without moments, the highest optical frequency at Γ, without any longitudinal shift, was typically 1.3% from the measured one (91 crystals) and the entropy at 298 K 1.2% (62), with nine in ten within about 6 and 4%, but one soft polar mode was 30% too low."}, "notes": ["The force constants are from frozen waves at 4 distinct wavevectors, on a superlattice that is at least 10 Å across.", "The LO–TO splitting is from Born charges and ε∞ found by perturbation theory with r²SCAN.", "The optical frequencies at Γ are without the shift of the longitudinal modes.", "The sums over the modes are given whether or not the crystal survives to each temperature, and leave out anharmonicity and thermal expansion.", "An instability between the calculated wavevectors could be missed, as could a weak one to a uniform strain.", "The Debye temperature is that of a Debye spectrum with the same mean frequency, and can lie far from the usual one, which rests on the sound waves.", "The dispersion's lines are in the reciprocal axes of the conventional cell, and run from Γ up to the wave that doubles the primitive cell. A point with * is interpolated, which is least sure for the lowest branches, and can make a real mode imaginary. At ζ = 0 the longitudinal modes have their shift for that direction.", "Wavevectors q are in the reciprocal axes of the conventional cell.", "The remaining notes are on the crystal's structure and ground state.", "r²SCAN+rVV10 puts Cu's and Ag's filled d levels too high, so such a compound's gap is typically 0.8 to 1.5 eV too narrow, and can close."], "caution": "Some of these results are doubtful; see the notes after them.", "values": {"has_imaginary_modes": null, "highest_frequency_cm-1": 1267, "optical_frequencies_at_gamma_cm-1": [36, 36, 36, 40, 40, 54, 55, 55, 67, 86, 86, 100, 100, 131, 149, 184, 188, 217, 217, 220, 220, 320, 327, 345, 345, 349, 349, 506, 506, 508, 508, 568, 568, 568, 568, 607, 642, 764, 765, 994, 1039, 1161, 1161, 1164, 1164, 1183, 1189, 1189, 1190, 1190, 1195], "highest_longitudinal_frequency_at_gamma_cm-1": 1267, "frequencies_at_zone_boundary_cm-1": {"q = (0, 1/2, 1)": [9, 28, 42, 42, 42, 47, 50, 61, 64, 67, 71, 84, 88, 91, 103, 114, 125, 133, 142, 161, 213, 226, 228, 230, 313, 320, 343, 352, 353, 358, 508, 509, 509, 510, 568, 568, 568, 570, 610, 619, 764, 765, 995, 995, 1162, 1178, 1180, 1182, 1190, 1193, 1195, 1207, 1242, 1254], "q = (0, 0, 3/2)": [16, 16, 21, 21, 33, 34, 51, 51, 52, 52, 57, 68, 87, 87, 99, 99, 117, 162, 184, 188, 217, 217, 220, 220, 324, 327, 342, 342, 351, 351, 507, 507, 508, 508, 567, 567, 568, 568, 636, 643, 763, 766, 1038, 1040, 1160, 1160, 1165, 1165, 1187, 1187, 1191, 1191, 1195, 1197], "q = (1/2, 0, 1/2)": [30, 31, 39, 39, 40, 43, 52, 54, 66, 67, 76, 79, 90, 93, 104, 114, 123, 132, 144, 161, 216, 224, 224, 232, 312, 321, 347, 350, 351, 359, 509, 509, 509, 510, 568, 568, 569, 569, 607, 622, 764, 764, 989, 1000, 1163, 1173, 1177, 1183, 1187, 1202, 1203, 1209, 1224, 1262]}, "dispersion_cm-1": {"(ζ, 0, 0)": {"ζ = 0": [0, 0, 0, 36, 36, 37, 40, 40, 54, 55, 55, 67, 86, 100, 100, 110, 131, 149, 184, 188, 217, 217, 220, 220, 320, 327, 345, 345, 349, 351, 506, 508, 508, 512, 568, 568, 568, 569, 607, 642, 764, 765, 994, 1039, 1161, 1162, 1164, 1164, 1183, 1189, 1189, 1190, 1195, 1267], "ζ = 3/4*": [15, 25, 27, 30, 36, 41, 49, 52, 63, 63, 68, 75, 89, 97, 102, 106, 129, 141, 161, 174, 215, 220, 225, 227, 316, 322, 344, 347, 351, 358, 507, 508, 509, 510, 566, 568, 568, 570, 614, 630, 763, 765, 997, 1011, 1161, 1168, 1172, 1179, 1186, 1193, 1194, 1198, 1219, 1255], "ζ = 3/2": [9, 28, 42, 42, 42, 47, 50, 61, 64, 67, 71, 84, 88, 91, 103, 114, 125, 133, 142, 161, 213, 226, 228, 230, 313, 320, 343, 352, 353, 358, 508, 509, 509, 510, 568, 568, 568, 570, 610, 619, 764, 765, 995, 995, 1162, 1178, 1180, 1182, 1190, 1193, 1195, 1207, 1242, 1254]}, "(ζ, ζ, 0)": {"ζ = 0": [0, 0, 0, 36, 36, 37, 40, 40, 54, 55, 55, 67, 86, 100, 100, 110, 131, 149, 184, 188, 217, 217, 220, 220, 320, 327, 345, 345, 349, 351, 506, 508, 508, 512, 568, 568, 568, 569, 607, 642, 764, 765, 994, 1039, 1161, 1162, 1164, 1164, 1183, 1189, 1189, 1190, 1195, 1267], "ζ = 1/3*": [21, 25, 27, 32, 41, 51, 55, 58, 63, 64, 85, 86, 90, 97, 99, 113, 121, 121, 149, 156, 219, 222, 229, 231, 311, 320, 347, 349, 354, 356, 507, 507, 510, 511, 565, 566, 570, 571, 608, 619, 764, 765, 991, 998, 1168, 1176, 1178, 1186, 1190, 1196, 1211, 1223, 1232, 1237], "ζ = 1/2": [9, 28, 42, 42, 42, 47, 50, 61, 64, 67, 71, 84, 88, 91, 103, 114, 125, 133, 142, 161, 213, 226, 228, 230, 313, 320, 343, 352, 353, 358, 508, 509, 509, 510, 568, 568, 568, 570, 610, 619, 764, 765, 995, 995, 1162, 1178, 1180, 1182, 1190, 1193, 1195, 1207, 1242, 1254]}, "(0, 0, ζ)": {"ζ = 0": [0, 0, 0, 36, 36, 36, 40, 40, 54, 55, 55, 67, 86, 86, 100, 100, 131, 156, 184, 188, 217, 217, 220, 220, 324, 327, 345, 345, 349, 349, 506, 506, 508, 508, 568, 568, 568, 568, 636, 642, 764, 765, 1039, 1039, 1161, 1161, 1164, 1164, 1189, 1189, 1190, 1190, 1195, 1197], "ζ = 3/4*": [9, 9, 23, 28, 28, 36, 47, 47, 54, 54, 55, 67, 86, 86, 99, 99, 124, 160, 184, 188, 217, 217, 220, 220, 324, 327, 343, 343, 350, 350, 507, 507, 508, 508, 567, 567, 568, 568, 636, 642, 764, 765, 1038, 1040, 1161, 1161, 1165, 1165, 1188, 1188, 1191, 1191, 1195, 1197], "ζ = 3/2": [16, 16, 21, 21, 33, 34, 51, 51, 52, 52, 57, 68, 87, 87, 99, 99, 117, 162, 184, 188, 217, 217, 220, 220, 324, 327, 342, 342, 351, 351, 507, 507, 508, 508, 567, 567, 568, 568, 636, 643, 763, 766, 1038, 1040, 1160, 1160, 1165, 1165, 1187, 1187, 1191, 1191, 1195, 1197]}}, "density_of_states": {"bin_width_cm-1": 100, "percent_of_modes": [26, 11, 7, 11, 0, 15, 4, 4, 0, 2, 1, 13, 6]}, "mean_frequency_cm-1": 472, "mean_frequency_by_element_cm-1": {"Ag": 79, "C": 962, "S": 655, "O": 478, "F": 373}, "debye_temperature_of_the_mean_frequency_K": 906, "widest_gap_cm-1": 223, "branch_groups": [{"branches": 20, "range_cm-1": [0, 188], "kinetic_energy_percent": {"F": 33, "Ag": 29, "O": 27}}, {"branches": 4, "range_cm-1": [213, 232], "kinetic_energy_percent": {"F": 48, "O": 45}}, {"branches": 2, "range_cm-1": [311, 327], "kinetic_energy_percent": {"O": 48, "F": 39}}, {"branches": 4, "range_cm-1": [342, 359], "kinetic_energy_percent": {"O": 49, "F": 44}}, {"branches": 4, "range_cm-1": [506, 512], "kinetic_energy_percent": {"O": 50, "F": 38}}, {"branches": 4, "range_cm-1": [565, 572], "kinetic_energy_percent": {"F": 53, "O": 29, "S": 11}}, {"branches": 2, "range_cm-1": [606, 643], "kinetic_energy_percent": {"S": 48, "O": 34, "F": 13}}, {"branches": 2, "range_cm-1": [763, 766], "kinetic_energy_percent": {"F": 74, "C": 12}}, {"branches": 2, "range_cm-1": [989, 1040], "kinetic_energy_percent": {"O": 68, "C": 15, "F": 11}}, {"branches": 10, "range_cm-1": [1160, 1267], "kinetic_energy_percent": {"C": 41, "O": 26, "S": 20, "F": 13}}], "zero_point_energy_meV_per_atom": 87.8, "vibrational_free_energy_meV_per_atom": {"50 K": 87, "100 K": 82, "200 K": 67, "298 K": 44, "600 K": -57, "1000 K": -242}, "vibrational_entropy_J_per_K_mol_atoms": {"50 K": 5.5, "100 K": 11.0, "200 K": 19.0, "298 K": 25.1, "600 K": 38.4, "1000 K": 49.9}, "isochoric_heat_capacity_J_per_K_mol_atoms": {"50 K": 6.3, "100 K": 9.6, "200 K": 13.8, "298 K": 16.6, "600 K": 21.3, "1000 K": 23.4}, "isochoric_specific_heat_at_298_K_J_per_g_K": 0.582, "mean_on_site_force_constant_N_per_m": {"Ag": 57, "C": 762, "S": 1179, "O": 357, "F": 281}, "rms_displacement_along_one_axis_at_298_K_Å": null, "rms_displacement_along_one_axis_at_0_K_Å": null, "rms_displacement_by_axis_at_298_K_Å": null}, "structure": {"cell": {"a": 5.147, "c": 32.538}, "sites": [["Ag", "6c", 0, 0, 0.1654], ["C", "6c", 0, 0, 0.3831], ["S", "6c", 0, 0, 0.4399], ["O", "18f", 0.0072, 0.2784, 0.451], ["F", "18f", 0.0277, 0.2562, 0.6304]], "relaxed_in": "r²SCAN+rVV10", "starting_structure": "a measured one from the Crystallography Open Database"}, "ground_state": {"method": "r²SCAN+rVV10", "program": "dft", "energy_above_hull_meV_per_atom": 127, "magnetic_order": "none"}, "notes_on_the_results": {"notes": ["The mode of 9 cm⁻¹ at q = (0, 1/2, 1) is within the calculation's noise of zero, and so might be imaginary.", "The zone's boundary is listed only where a wave doubles the cell. The softest mode there has 61% of its kinetic energy on F and 22% on Ag. F moves furthest.", "A mode at Γ or on the zone's boundary is too soft, beside the calculation's noise, to be sure of its frequency or that it's real, so the displacements are unsettled and may be far off, and the sums at 50 to 200 K are less sure than the rest.", "The remaining notes are on the crystal's structure and ground state.", "Its volume ends 6% smaller than in the measured structure from which it began. The calculation leaves out thermal and zero-point expansion."]}, "run_times": {"this_property": ["r²SCAN+rVV10 single point, 82 runs: from 8 s (18 atoms, 128 k-points) to 36 s (36 atoms, 64 k-points) on 16 vCPUs (AMD EPYC), summing to 34 min.", "r²SCAN DFPT permittivity and Born charges with their ground state (18 atoms, 49 k-points, further k-points of its own for the field's response): 13 s on 16 vCPUs (AMD EPYC).", "phonopy, phonon spectrum and thermal properties from given force constants (18 atoms): 9 s on 4 vCPUs (AMD EPYC).", "phonopy, phonon density of states from given force constants (18 atoms): 5 s on 4 vCPUs (AMD EPYC).", "phonopy, phonon dispersion from given force constants (18 atoms): 2 s on 4 vCPUs (AMD EPYC).", "Together these used 9.2 vCPU-hours."]}}